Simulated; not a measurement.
{"material": "Ta₂AlC on GaN(10-10)", "family": "contacts to nitride semiconductors", "design": {"semiconductor": "GaN", "face": "(10-10)", "contact": "Ta2AlC"}, "name": "Ta₂AlC on GaN(10-10)", "semiconductor": "GaN", "semiconductor_face": "(10-10)", "contact": "Ta2AlC", "contact_structure": "MAX phase", "contact_space_group": "P6_3/mmc", "spin": "none, so any magnetic order is left out", "terminating_element": null, "segregated_element": null, "method": "Periodic cells of alternating semiconductor and contact, each with two interfaces and its own orientation of the contact, which takes the strain. The learned potential PET-MAD chose each cell's endings and arrangement. Our DFT code then relaxed all but the semiconductor's middle in r²SCAN (PAW, 480 eV). A barrier joins r²SCAN's Fermi level to the bulk's HSE06 band edges through the electrostatic potential in that middle, with spin–orbit coupling in the valence edge. It and the interface energy are means of the cell's two interfaces. The interface energy is against the bulk semiconductor and the strained contact, whose strain energy is the learned potential's, at the chemical potentials given, which are in the middle of any range that is left free, and against the pure element for any added atoms. That with no reservoir has each cell at the potentials that favour it least, of those that the two crystals allow. A relaxation has settled once its forces are under 0.12 eV/Å and the next step promises under 0.03 eV, or once they are under 0.35 eV/Å and two steps have gained under 0.03 eV.", "check_against_measurements": {"summary": "This method failed its comparison with measurements on such contacts. Against published electron barriers of 13 contacts on GaN and AlN, it was 1.16 eV off (root mean square), though studies of n-type and p-type layers differ by more than that among themselves. Within one study, the difference between two contacts was 1.00 eV off, which is worse than the 0.42 eV of predicting none. AlGaN₂, BN, most compounds and interface energies are unchecked. That comparison came before the search was made to favour stoichiometric faces, and a rerun of most of its cases was still worse than predicting none. The calculated gaps of GaN and AlN are 3.15 and 5.61 eV, against a measured 3.43 (Liu et al., MRS Proceedings) and 6.02 (Physical Review B 82, 075208, 2010). So these values are this method's, and aren't known to be a real contact's.", "properties": {}}, "notes": ["with one cell, the barrier is that of the arrangement found, and another search could give a different one", "every interface is clean and at 0 K; the search lets the outer 3 to 4 Å of each crystal mix, which for a reactive metal can take up most or all of the contact, as that may be only 11 Å thick", "the search is short and can miss the lowest arrangement, and the barriers have no image lowering or band bending", "the k-mesh is shifted to leave out the zone's centre, so states at a band's very edge aren't sampled; a negative barrier means that the Fermi level lies in the band, and its size is rough", "VASP supplied the band edges' small steps from the k-mesh to the true extrema, and the spin–orbit shift", "in choosing the cells, any more or less N than a stoichiometric face has was priced at whichever end of the semiconductor's range of chemical potentials favours it least"], "electron_barrier_eV": 0.35, "hole_barrier_eV": 2.8, "hse06_band_gap_eV": 3.15, "interface_energy_J_per_m2": 1.01, "interface_energy_with_no_reservoir_J_per_m2": 1.81, "values_are": "means over the cells", "cells_without_a_result": 0, "barrier_standard_error_eV": 0.27, "barrier_standard_error_is": "from the 0.27 eV by which such a contact's cells usually scatter", "chemical_potentials_against_the_elements_eV": {"Ga": -0.65, "N": -0.65, "Ta": -0.41, "Al": -0.83, "C": -0.83}, "cells": [{"contact_face": "(0001)", "contact_strains_percent": [3.6, -2.5], "area_angstrom2": 33.1, "formula": "C16Al12Ga28N28Ta32", "electron_barrier_eV": 0.35, "hole_barrier_eV": 2.8, "interface_energy_J_per_m2": 1.01, "k_mesh": [6, 6, 1], "largest_force_eV_per_angstrom": 0.068, "relaxation_settled": true, "thickest_mixed_layer_angstrom": 0.0, "contact_atoms": 60, "contact_atoms_over_3.6_angstrom_from_the_semiconductors": 48, "structure_from_the_learned_potential": {"lattice_angstrom": [[3.188, 5.194, 0.0], [-3.188, 5.194, 0.0], [0.0, -2.602, 45.229]], "species": ["Ta", "Ta", "Ta", "Ta", "C", "C", "C", "C", "Ta", "Ta", "Ta", "Ta", "N", "N", "Ga", "Ga", "Ga", "Ga", "N", "N", "N", "N", "Ga", "Ga", "Ga", "N", "Ga", "N", "Ga", "N", "Ga", "N", "Ga", "N", "Ga", "N", "Ga", "N", "Ga", "N", "Ga", "N", "Ga", "N", "Ga", "N", "Ga", "N", "Ga", "N", "Ga", "N", "Ga", "N", "Ga", "N", "Ga", "Ga", "N", "N", "N", "N", "Ga", "Ga", "Ga", "Ga", "N", "N", "Ta", "Ta", "Ta", "Ta", "C", "C", "C", "C", "Ta", "Ta", "Ta", "Ta", "Al", "Al", "Al", "Al", "Ta", "Ta", "Ta", "Ta", "C", "C", "C", "C", "Ta", "Ta", "Ta", "Ta", "Al", "Al", "Al", "Al", "Ta", "Ta", "Ta", "Ta", "C", "C", "C", "C", "Ta", "Ta", "Ta", "Ta", "Al", "Al", "Al", "Al"], "cartesian_positions_angstrom": [[-0.007, 2.57, -13.449], [-0.007, 7.764, -13.449], [-1.601, 5.156, -13.43], [1.588, 5.156, -13.43], [-0.004, 0.84, -12.221], [-0.004, 6.034, -12.221], [1.59, 3.387, -12.154], [-1.599, 3.387, -12.154], [-0.006, 4.33, -10.962], [-0.006, 9.524, -10.962], [-1.599, 6.785, -10.87], [1.59, 6.785, -10.87], [-0.003, 5.829, -9.393], [-0.003, 0.635, -9.393], [-0.001, 2.599, -8.99], [-0.001, 7.793, -8.99], [-0.001, 5.211, -7.461], [-0.001, 10.405, -7.461], [0.001, 3.253, -7.248], [0.001, 8.447, -7.248], [1.594, 5.832, -6.51], [-1.595, 5.832, -6.51], [-1.593, 7.778, -6.373], [1.595, 7.778, -6.373], [1.594, 5.199, -4.611], [1.594, 3.245, -4.581], [-1.594, 5.199, -4.611], [-1.594, 3.245, -4.581], [0.0, 2.599, -3.682], [0.0, 0.642, -3.682], [0.0, 7.792, -3.682], [0.0, 5.836, -3.682], [0.0, 0.002, -1.841], [0.0, 8.433, -1.841], [0.0, 5.196, -1.841], [0.0, 3.239, -1.841], [1.594, 2.599, -0.92], [-1.594, 5.836, -0.92], [-1.594, 2.599, -0.92], [1.594, 5.836, -0.92], [-1.594, 5.196, 0.92], [-1.594, 3.239, 0.92], [1.594, 5.196, 0.92], [1.594, 3.239, 0.92], [0.0, 7.792, 1.841], [0.0, 5.836, 1.841], [0.0, 2.599, 1.841], [0.0, 0.642, 1.841], [0.0, 5.196, 3.682], [0.0, 3.239, 3.682], [0.0, 0.002, 3.682], [0.0, 8.433, 3.682], [-1.594, 2.604, 4.612], [1.594, 5.844, 4.58], [1.595, 2.604, 4.612], [-1.594, 5.844, 4.58], [1.595, 5.187, 6.374], [-1.594, 5.187, 6.374], [-1.593, 3.241, 6.51], [1.596, 3.24, 6.51], [0.0, 5.858, 7.248], [0.0, 0.664, 7.248], [0.002, 7.817, 7.462], [0.002, 2.623, 7.462], [-0.006, 10.402, 8.988], [-0.006, 5.208, 8.988], [0.004, 8.437, 9.396], [0.004, 3.243, 9.396], [1.592, 4.197, 10.869], [-1.597, 4.197, 10.869], [-0.004, 6.935, 10.962], [-0.004, 1.741, 10.962], [1.591, 5.993, 12.152], [-1.598, 5.993, 12.152], [-0.004, 8.64, 12.222], [-0.004, 3.446, 12.222], [-1.6, 7.76, 13.432], [1.588, 7.761, 13.432], [-0.007, 5.174, 13.452], [-0.007, 10.368, 13.452], [1.585, 4.324, 15.664], [-0.01, 6.937, 15.668], [-0.01, 1.743, 15.668], [-1.604, 4.324, 15.664], [-1.601, 7.766, 17.896], [-0.007, 5.17, 17.886], [-0.007, 10.363, 17.886], [1.587, 7.766, 17.896], [-0.005, 3.42, 19.137], [-1.599, 6.015, 19.135], [1.589, 6.015, 19.135], [-0.005, 8.614, 19.137], [1.589, 4.27, 20.385], [-0.005, 6.866, 20.384], [-0.005, 1.672, 20.384], [-1.599, 4.27, 20.385], [-1.605, 7.702, 22.618], [-0.011, 5.106, 22.618], [-0.011, 10.3, 22.618], [1.584, 7.702, 22.618], [1.587, 4.267, 24.848], [-0.008, 6.863, 24.849], [-0.008, 1.669, 24.849], [-1.602, 4.267, 24.848], [-0.005, 3.418, 26.091], [-1.599, 6.012, 26.093], [1.59, 6.012, 26.093], [-0.005, 8.612, 26.091], [-1.6, 7.76, 27.337], [-0.006, 5.164, 27.347], [-0.006, 10.358, 27.347], [1.588, 7.76, 27.337], [1.585, 4.316, 29.573], [-0.01, 6.929, 29.568], [-0.01, 1.735, 29.568], [-1.603, 4.316, 29.573]]}, "structure_relaxed_in_r2scan": {"lattice_angstrom": [[3.188, 5.194, 0.0], [-3.188, 5.194, 0.0], [-0.004, -2.605, 45.215]], "species": ["Ta", "Ta", "Ta", "Ta", "C", "C", "C", "C", "Ta", "Ta", "Ta", "Ta", "N", "N", "Ga", "Ga", "Ga", "Ga", "N", "N", "N", "N", "Ga", "Ga", "Ga", "N", "Ga", "N", "Ga", "N", "Ga", "N", "Ga", "N", "Ga", "N", "Ga", "N", "Ga", "N", "Ga", "N", "Ga", "N", "Ga", "N", "Ga", "N", "Ga", "N", "Ga", "N", "Ga", "N", "Ga", "N", "Ga", "Ga", "N", "N", "N", "N", "Ga", "Ga", "Ga", "Ga", "N", "N", "Ta", "Ta", "Ta", "Ta", "C", "C", "C", "C", "Ta", "Ta", "Ta", "Ta", "Al", "Al", "Al", "Al", "Ta", "Ta", "Ta", "Ta", "C", "C", "C", "C", "Ta", "Ta", "Ta", "Ta", "Al", "Al", "Al", "Al", "Ta", "Ta", "Ta", "Ta", "C", "C", "C", "C", "Ta", "Ta", "Ta", "Ta", "Al", "Al", "Al", "Al"], "cartesian_positions_angstrom": [[-0.002, 2.573, -13.464], [-0.002, 7.767, -13.464], [-1.596, 5.169, -13.455], [1.592, 5.169, -13.455], [-0.002, 0.852, -12.211], [-0.002, 6.046, -12.211], [1.592, 3.389, -12.166], [-1.596, 3.389, -12.166], [-0.002, 4.298, -11.002], [-0.002, 9.492, -11.002], [-1.596, 6.76, -10.851], [1.592, 6.76, -10.851], [-0.002, 5.796, -9.378], [-0.002, 0.602, -9.378], [-0.002, 2.593, -8.992], [-0.002, 7.787, -8.992], [-0.001, 5.218, -7.467], [-0.001, 10.412, -7.468], [-0.001, 3.268, -7.233], [-0.001, 8.462, -7.233], [1.593, 5.843, -6.496], [-1.595, 5.843, -6.496], [-1.595, 7.792, -6.375], [1.593, 7.792, -6.375], [1.594, 5.202, -4.624], [1.594, 3.248, -4.567], [-1.594, 5.202, -4.624], [-1.594, 3.248, -4.567], [0.0, 2.599, -3.682], [0.0, 0.642, -3.682], [0.0, 7.792, -3.682], [0.0, 5.836, -3.682], [0.0, 0.002, -1.841], [0.0, 8.433, -1.841], [0.0, 5.196, -1.841], [0.0, 3.239, -1.841], [1.594, 2.599, -0.92], [-1.594, 5.836, -0.92], [-1.594, 2.599, -0.92], [1.594, 5.836, -0.92], [-1.594, 5.196, 0.92], [-1.594, 3.239, 0.92], [1.594, 5.196, 0.92], [1.594, 3.239, 0.92], [0.0, 7.792, 1.841], [0.0, 5.836, 1.841], [0.0, 2.599, 1.841], [0.0, 0.642, 1.841], [0.0, 5.196, 3.682], [0.0, 3.239, 3.682], [0.0, 0.002, 3.682], [0.0, 8.433, 3.682], [-1.594, 2.605, 4.625], [1.594, 5.845, 4.568], [1.594, 2.605, 4.625], [-1.594, 5.845, 4.568], [1.593, 5.195, 6.376], [-1.595, 5.195, 6.376], [-1.595, 3.247, 6.497], [1.593, 3.247, 6.497], [-0.001, 5.865, 7.235], [-0.001, 0.671, 7.235], [-0.001, 7.815, 7.468], [-0.001, 2.622, 7.468], [-0.003, 10.384, 8.994], [-0.003, 5.19, 8.994], [-0.002, 8.392, 9.38], [-0.002, 3.199, 9.38], [1.591, 4.162, 10.853], [-1.597, 4.162, 10.853], [-0.003, 6.894, 11.005], [-0.003, 1.7, 11.005], [1.591, 5.985, 12.169], [-1.598, 5.985, 12.169], [-0.003, 8.641, 12.214], [-0.003, 3.447, 12.214], [-1.598, 7.765, 13.458], [1.59, 7.765, 13.458], [-0.004, 5.169, 13.468], [-0.004, 10.363, 13.468], [1.59, 4.358, 15.677], [-0.004, 6.968, 15.676], [-0.004, 1.774, 15.676], [-1.599, 4.358, 15.677], [-1.599, 7.763, 17.891], [-0.005, 5.167, 17.888], [-0.005, 10.361, 17.888], [1.589, 7.763, 17.891], [-0.005, 3.422, 19.142], [-1.599, 6.02, 19.144], [1.589, 6.02, 19.144], [-0.005, 8.616, 19.142], [1.589, 4.277, 20.397], [-0.005, 6.875, 20.398], [-0.005, 1.681, 20.398], [-1.599, 4.277, 20.397], [-1.6, 7.672, 22.611], [-0.006, 5.073, 22.611], [-0.006, 10.267, 22.611], [1.588, 7.672, 22.611], [1.588, 4.274, 24.824], [-0.006, 6.872, 24.823], [-0.006, 1.678, 24.823], [-1.6, 4.274, 24.824], [-0.006, 3.42, 26.079], [-1.6, 6.017, 26.077], [1.588, 6.017, 26.077], [-0.006, 8.614, 26.079], [-1.6, 7.759, 27.33], [-0.006, 5.164, 27.333], [-0.006, 10.357, 27.333], [1.588, 7.759, 27.33], [1.588, 4.353, 29.544], [-0.006, 6.963, 29.545], [-0.006, 1.769, 29.545], [-1.6, 4.353, 29.544]]}}], "notes_on_the_results": {"notes": ["the search could add or remove atoms at the chemical potentials given, as if from a reservoir, and the interface energy includes what that gained; had the two crystals been their only source, with pure elements left over, the same cells would give 1.81 J/m², or less if those elements reacted in turn"]}, "run_times": ["structure search with the learned potential PET-MAD (116 atoms): 729 s on 16 vCPUs (AMD EPYC).", "r²SCAN relaxation in our DFT code (116 atoms): 288 s on 16 vCPUs (Intel Xeon).", "r²SCAN single point in our DFT code (116 atoms): 779 s on 16 vCPUs (Intel Xeon)."]}